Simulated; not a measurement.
{"formula": "Cu2InIrO6", "space_group": "C2/c", "property": "Bader charges", "method": {"name": "r²SCAN+U (U = 3 eV on Cu), with Bader's analysis of the density", "program": "our DFT code", "known_error": "In our tests on over 100 crystals, our DFT code's and VASP's mean charges of an element differed by 0.01 e in the median, and by about 0.3 e at most, in perchlorates, where our DFT code's match a calculation with all the electrons."}, "notes": ["Sites are numbered by element in the order of the structure's list, and are given only where an element's atoms differ by 0.05 e or more.", "A Bader charge is not an oxidation state: in a salt it's usually smaller, and in an alloy it also counts how the atoms share the space.", "Our own script averages the atoms' charges, and gives any maximum of the density on a bond between two like atoms of a non-metal or metalloid to those atoms.", "The values leave out spin–orbit coupling.", "The remaining notes are on the crystal's structure and ground state.", "In our tests on ten oxides and oxychlorides of divalent Cu, the gap in r²SCAN with a U missed measured ones by 0.4 eV on average, and was from 1.0 too narrow to 0.4 too wide.", "r²SCAN+U can choose the wrong magnetic order, or give one to a crystal that really has none.", "Where Cu is beyond divalent, the gap and the moments can be false: r²SCAN with a U gave both to LaCuO₃, whose films are paramagnetic metals (Wang et al., arXiv:2504.07369, 2025)."], "values": {"mean_charges_e": {"Cu": 1.08, "In": 1.94, "Ir": 2.11, "O": -1.04}, "charges_of_unlike_sites_e": {"O1": -1.01, "O2": -1.17, "O3": -0.92}, "mean_basin_volumes_Å3": {"Cu": 11.3, "In": 11.9, "Ir": 11.1, "O": 12.1}}, "structure": {"cell": {"a": 9.633, "b": 9.053, "c": 5.474, "beta": 96.96}, "sites": [["Cu", "8f", 0.1783, 0.0936, 0.2982], ["In", "4e", 0, 0.4105, 0.25], ["Ir", "4e", 0, 0.7747, 0.25], ["O", "8f", 0.1083, 0.2415, 0.0685], ["O", "8f", 0.1098, 0.3967, 0.6198], ["O", "8f", 0.1232, 0.0864, 0.6385]], "relaxed_in": "r²SCAN+U (U = 3 eV on Cu)", "starting_structure": "a calculated one from the Alexandria database"}, "ground_state": {"method": "r²SCAN+U", "program": "our DFT code", "energy_above_hull_meV_per_atom": 139, "magnetic_order": "antiferromagnetic"}, "run_times": {"this_property": ["Our DFT code, r²SCAN+U single point with Bader charges (20 atoms, 160 k-points, spin-polarised): 84 s on 16 vCPUs (AMD EPYC)."]}}